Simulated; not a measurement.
{"formula": "Tl4AcNp3O12", "space_group": "C2/m", "property": "Mössbauer parameters", "of": {"nucleus": "237Np"}, "method": {"name": "r²SCAN", "program": "dft", "known_error": "In our tests its isomer shifts missed 6 measured ones by 6 mm/s on average, of a range of 92."}, "notes": ["The parameters are for atoms at rest. They are calculated with harder PAW data than usual. Velocities are for the γ ray of 59.54 keV. They are calculated without the U, on the structure and in the magnetic order that r²SCAN+U gave. The coupling is eQVzz, for the ground level's tabulated quadrupole moment Q of +3886 mb (Stone, IAEA, INDC(NDS)-0833, 2021). A site's number counts its element's sites in the structure's order.", "The isomer shift is against NpAl₂, from the density at the nucleus by a straight line that is fitted to the measured shifts of 6 sites. So few sites, of which only one is in a metal, make the known error itself unsure. The one of Np(VI) was missed by 16 mm/s when it was left out of the fit. We haven't compared this nucleus's calculated couplings with measured ones.", "Spin–orbit coupling is left out, which can move the gradients at and beside Tl and Np. In our tests it moved some heavy elements' by next to nothing, and Bi's in Bi₂Se₃ by over half.", "The gradients are those of the magnetic state, whose order, uneven filling of the orbitals or slight distortion can give a site a gradient or an asymmetry that the structure's symmetry forbids.", "The line was fitted to shifts from −57 to +35 mm/s, so one outside that range may be further off.", "The remaining notes are on the crystal's structure and ground state.", "The ground state's moments on neptunium are the spins alone, without the orbital moments that spin–orbit coupling brings. The real moments on neptunium, and their order, may be quite different, or they may vanish.", "With spin–orbit coupling a gap in r²SCAN+U is usually too narrow, so it needn't be nearer the real one than the gap without.", "r²SCAN+U can choose the wrong magnetic order, or give one to a crystal that really has none.", "With a U, an order of the f orbitals can distort a crystal far more than it really does."], "caution": "The crystal's structure or ground state is in some doubt; see the notes after the results.", "values": {"sites": {"Np1": {"isomer_shift_mm_per_s": -33, "quadrupole_coupling_mm_per_s": null}, "Np2": {"isomer_shift_mm_per_s": -59, "quadrupole_coupling_mm_per_s": null}}, "mean_isomer_shift_mm_per_s": -51}, "structure": {"cell": {"a": 8.773, "b": 12.455, "c": 7.609, "beta": 125.07}, "sites": [["Tl", "2a", 0, 0, 0], ["Tl", "2b", 0, 0.5, 0], ["Tl", "4f", 0.25, 0.25, 0.5], ["Ac", "2c", 0, 0, 0.5], ["Np", "2d", 0, 0.5, 0.5], ["Np", "4e", 0.25, 0.25, 0], ["O", "4g", 0, 0.2478, 0], ["O", "4i", 0.2755, 0, 0.4925], ["O", "8j", 0.129, 0.3692, 0.7618], ["O", "8j", 0.1407, 0.1382, 0.7762]], "relaxed_in": "r²SCAN+U (U = 1 eV on Np)", "starting_structure": "a calculated one from the Alexandria database"}, "ground_state": {"method": "r²SCAN+U", "program": "dft", "energy_above_hull_meV_per_atom": 36, "magnetic_order": "antiferromagnetic"}, "notes_on_the_results": {"notes": ["At Np1 the calculation gives a quadrupole coupling eQVzz of +32.49 mm/s, from Vzz = +16.6 towards a neighbouring O and η = 0.08, with Vzz in 10²¹ V/m².", "At Np2 the calculation gives a quadrupole coupling eQVzz of +30.23 mm/s, from Vzz = +15.4 towards a neighbouring O and η = 0.59, with Vzz in 10²¹ V/m².", "No quadrupole coupling is given as a value, since the f shell may be partly filled, and this calculation can't be relied on for which of its orbitals are filled.", "No hyperfine field is given, since at Np it usually comes mostly from the 5f electrons' orbital moment, which needs spin–orbit coupling.", "The remaining notes are on the crystal's structure and ground state.", "The crystal's structure is within 0.1 Å of space group I4/mmm.", "The crystal's relaxation began in space group Im-3m with 20 atoms in the primitive cell, and didn't keep that symmetry.", "The electrons with a U may settle in several states, and this is the lowest that a search found in this cell.", "The ground state's band edges weren't searched for again with spin–orbit coupling, so its gap with that may be too wide."]}, "run_times": {"this_property": ["r²SCAN single point, 2 runs (40 atoms, spin-polarised): 64 s (16 k-points) and 2.4 min (54 k-points) on 16 vCPUs (Intel Xeon).", "r²SCAN single point with electric field gradients (40 atoms, 54 k-points, spin-polarised, 800 eV cutoff): 5.3 min on 16 vCPUs (AMD EPYC).", "Together these used 2.3 vCPU-hours."]}}